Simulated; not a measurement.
{"formula": "VO(SeO3)", "space_group": "P2_1/c", "property": "infrared spectrum", "method": {"name": "r²SCAN+U (U = 1 eV on V), from the harmonic vibrations at Γ and the Born charges, with those charges from Berry phases, and with the electronic permittivity in HSE06", "program": "dft", "known_error": "In our tests of r²SCAN on 200 measured infrared and Raman lines of 41 crystals, half of the frequencies were within 1.6% and nine in ten within 7%, soft ones worst, but no intensity was compared with a measurement; none of those tests was on a magnet."}, "notes": ["In our tests HSE06's electronic permittivity was 5% below the measured one in MnO, and 7 to 25% below PBEsol+U's in four oxides.", "By symmetry, the optical modes are 18Ag + 18Bg, seen in Raman spectra alone; and 17Au + 16Bu, seen in infrared spectra alone.", "Only a few kinds of bond are examined in naming a mode's motion, so it may also stretch others.", "The lines are at their harmonic, transverse frequencies. Stability away from Γ wasn't calculated. Intensities are areas, averaged over directions and for a mole of the formula as it's written. A relative one has the largest as 100, and is null where symmetry forbids the line. Brackets give the direction of the field that is absorbed. Only the main shares of the kinetic energy are given.", "The remaining notes are on the crystal's structure and ground state.", "r²SCAN+U can choose the wrong magnetic order, or give one to a crystal that really has none.", "A U can give moments to a compound with one d electron that really has none, as it does the metal SrVO₃, and VO₂, whose ions really pair."], "caution": "Some of these results are doubtful; see the notes after them.", "structure": {"cell": {"a": 3.958, "b": 9.815, "c": 8.063, "beta": 98.71}, "sites": [["V", "4e", 0.0284, 0.0039, 0.3051], ["Se", "4e", 0.1896, 0.7095, 0.5309], ["O", "4e", 0.0169, 0.1293, 0.5035], ["O", "4e", 0.1113, 0.1154, 0.8944], ["O", "4e", 0.1253, 0.6646, 0.3258], ["O", "4e", 0.4355, 0.5063, 0.805]], "relaxed_in": "r²SCAN+U (U = 1 eV on V)", "starting_structure": "a calculated one from the Materials Project"}, "values": {"infrared_active_lines": 33, "strongest_line_cm-1": 893, "its_intensity_km_per_mol": 980, "total_intensity_km_per_mol": 5151, "highest_polar_longitudinal_frequency_cm-1": 996, "lines": [{"frequency_cm-1": 54, "symmetry": "Au (∥ b)", "relative_intensity": 0, "raman_active": false, "kinetic_energy": "O 49%, V 38%"}, {"frequency_cm-1": 101, "symmetry": "Bg", "relative_intensity": null, "raman_active": true, "kinetic_energy": "O 43%, V 36%, Se 21%"}, {"frequency_cm-1": 110, "symmetry": "Ag", "relative_intensity": null, "raman_active": true, "kinetic_energy": "Se 64%, O 31%"}, {"frequency_cm-1": 118, "symmetry": "Bg", "relative_intensity": null, "raman_active": true, "kinetic_energy": "O 43%, V 30%, Se 28%"}, {"frequency_cm-1": 120, "symmetry": "Ag", "relative_intensity": null, "raman_active": true, "kinetic_energy": "O 40%, Se 36%, V 24%"}, {"frequency_cm-1": 122, "symmetry": "Au (∥ b)", "relative_intensity": 0, "raman_active": false, "kinetic_energy": "Se 63%, O 23%"}, {"frequency_cm-1": 129, "symmetry": "Bg", "relative_intensity": null, "raman_active": true, "kinetic_energy": "Se 61%, O 34%"}, {"frequency_cm-1": 137, "symmetry": "Au (∥ b)", "relative_intensity": 0, "raman_active": false, "kinetic_energy": "Se 38%, O 37%, V 25%"}, {"frequency_cm-1": 154, "symmetry": "Ag", "relative_intensity": null, "raman_active": true, "kinetic_energy": "Se 41%, O 37%, V 22%"}, {"frequency_cm-1": 159, "symmetry": "Ag", "relative_intensity": null, "raman_active": true, "kinetic_energy": "Se 54%, O 28%, V 18%"}, {"frequency_cm-1": 166, "symmetry": "Bu (⊥ b)", "relative_intensity": 0, "raman_active": false, "kinetic_energy": "O 48%, Se 31%, V 21%"}, {"frequency_cm-1": 166, "symmetry": "Bu (⊥ b)", "relative_intensity": 0, "raman_active": false, "kinetic_energy": "O 53%, Se 28%, V 19%"}, {"frequency_cm-1": 167, "symmetry": "Au (∥ b)", "relative_intensity": 2, "raman_active": false, "kinetic_energy": "O 82%"}, {"frequency_cm-1": 180, "symmetry": "Ag", "relative_intensity": null, "raman_active": true, "kinetic_energy": "O 58%, V 39%"}, {"frequency_cm-1": 182, "symmetry": "Bg", "relative_intensity": null, "raman_active": true, "kinetic_energy": "Se 70%, O 27%"}, {"frequency_cm-1": 186, "symmetry": "Bu (⊥ b)", "relative_intensity": 0, "raman_active": false, "kinetic_energy": "O 58%, Se 35%"}, {"frequency_cm-1": 207, "symmetry": "Bg", "relative_intensity": null, "raman_active": true, "kinetic_energy": "O 67%, Se 26%"}, {"frequency_cm-1": 211, "symmetry": "Ag", "relative_intensity": null, "raman_active": true, "kinetic_energy": "O 78%"}, {"frequency_cm-1": 217, "symmetry": "Bu (⊥ b)", "relative_intensity": 1, "raman_active": false, "kinetic_energy": "O 90%"}, {"frequency_cm-1": 217, "symmetry": "Au (∥ b)", "relative_intensity": 0, "raman_active": false, "kinetic_energy": "O 65%, Se 26%"}, {"frequency_cm-1": 222, "symmetry": "Bg", "relative_intensity": null, "raman_active": true, "kinetic_energy": "O 55%, V 38%"}, {"frequency_cm-1": 223, "symmetry": "Bu (⊥ b)", "relative_intensity": 1, "raman_active": false, "kinetic_energy": "Se 35%, O 34%, V 31%"}, {"frequency_cm-1": 234, "symmetry": "Bg", "relative_intensity": null, "raman_active": true, "kinetic_energy": "O 82%"}, {"frequency_cm-1": 243, "symmetry": "Au (∥ b)", "relative_intensity": 6, "raman_active": false, "kinetic_energy": "O 63%, Se 20%, V 18%"}, {"frequency_cm-1": 249, "symmetry": "Ag", "relative_intensity": null, "raman_active": true, "kinetic_energy": "O 78%"}, {"frequency_cm-1": 267, "symmetry": "Ag", "relative_intensity": null, "raman_active": true, "kinetic_energy": "O 77%"}, {"frequency_cm-1": 284, "symmetry": "Bu (⊥ b)", "relative_intensity": 5, "raman_active": false, "kinetic_energy": "O 81%, Se 18%"}, {"frequency_cm-1": 285, "symmetry": "Bg", "relative_intensity": null, "raman_active": true, "kinetic_energy": "O 80%"}, {"frequency_cm-1": 302, "symmetry": "Au (∥ b)", "relative_intensity": 4, "raman_active": false, "kinetic_energy": "O 88%"}, {"frequency_cm-1": 310, "symmetry": "Au (∥ b)", "relative_intensity": 0, "raman_active": false, "kinetic_energy": "O 73%, V 23%"}, {"frequency_cm-1": 323, "symmetry": "Bu (⊥ b)", "relative_intensity": 3, "raman_active": false, "kinetic_energy": "O 94%"}, {"frequency_cm-1": 325, "symmetry": "Ag", "relative_intensity": null, "raman_active": true, "kinetic_energy": "O 57%, V 41%"}, {"frequency_cm-1": 332, "symmetry": "Bu (⊥ b)", "relative_intensity": 24, "raman_active": false, "kinetic_energy": "O 52%, V 43%"}, {"frequency_cm-1": 335, "symmetry": "Au (∥ b)", "relative_intensity": 3, "raman_active": false, "kinetic_energy": "O 62%, V 31%"}, {"frequency_cm-1": 336, "symmetry": "Bg", "relative_intensity": null, "raman_active": true, "kinetic_energy": "O 75%, V 18%"}, {"frequency_cm-1": 343, "symmetry": "Bu (⊥ b)", "relative_intensity": 6, "raman_active": false, "kinetic_energy": "O 54%, V 38%"}, {"frequency_cm-1": 348, "symmetry": "Ag", "relative_intensity": null, "raman_active": true, "kinetic_energy": "O 79%"}, {"frequency_cm-1": 355, "symmetry": "Bg", "relative_intensity": null, "raman_active": true, "kinetic_energy": "O 64%, V 26%"}, {"frequency_cm-1": 387, "symmetry": "Ag", "relative_intensity": null, "raman_active": true, "kinetic_energy": "V 60%, O 33%"}, {"frequency_cm-1": 392, "symmetry": "Au (∥ b)", "relative_intensity": 20, "raman_active": false, "kinetic_energy": "O 50%, V 37%"}, {"frequency_cm-1": 403, "symmetry": "Bg", "relative_intensity": null, "raman_active": true, "kinetic_energy": "O 52%, V 44%"}, {"frequency_cm-1": 431, "symmetry": "Au (∥ b)", "relative_intensity": 43, "raman_active": false, "kinetic_energy": "O 62%, V 31%"}, {"frequency_cm-1": 436, "symmetry": "Bg", "relative_intensity": null, "raman_active": true, "kinetic_energy": "O 83%"}, {"frequency_cm-1": 448, "symmetry": "Ag", "relative_intensity": null, "raman_active": true, "kinetic_energy": "O 88%"}, {"frequency_cm-1": 462, "symmetry": "Bu (⊥ b)", "relative_intensity": 38, "raman_active": false, "kinetic_energy": "O 78%, V 18%"}, {"frequency_cm-1": 492, "symmetry": "Ag", "relative_intensity": null, "raman_active": true, "kinetic_energy": "O 85%"}, {"frequency_cm-1": 501, "symmetry": "Au (∥ b)", "relative_intensity": 12, "raman_active": false, "kinetic_energy": "O 86%"}, {"frequency_cm-1": 513, "symmetry": "Bu (⊥ b)", "relative_intensity": 35, "raman_active": false, "kinetic_energy": "O 64%, V 21%"}, {"frequency_cm-1": 519, "symmetry": "Ag", "relative_intensity": null, "raman_active": true, "kinetic_energy": "O 90%"}, {"frequency_cm-1": 526, "symmetry": "Bg", "relative_intensity": null, "raman_active": true, "kinetic_energy": "O 67%, V 22%"}, {"frequency_cm-1": 538, "symmetry": "Bg", "relative_intensity": null, "raman_active": true, "kinetic_energy": "O 88%"}, {"frequency_cm-1": 539, "symmetry": "Bu (⊥ b)", "relative_intensity": 37, "raman_active": false, "kinetic_energy": "O 88%"}, {"frequency_cm-1": 558, "symmetry": "Au (∥ b)", "relative_intensity": 0, "raman_active": false, "kinetic_energy": "O 90%"}, {"frequency_cm-1": 569, "symmetry": "Au (∥ b)", "relative_intensity": 91, "raman_active": false, "kinetic_energy": "O 84%", "motion": "stretches Se–O"}, {"frequency_cm-1": 607, "symmetry": "Bu (⊥ b)", "relative_intensity": 0, "raman_active": false, "kinetic_energy": "O 85%", "motion": "stretches Se–O"}, {"frequency_cm-1": 643, "symmetry": "Ag", "relative_intensity": null, "raman_active": true, "kinetic_energy": "O 86%", "motion": "stretches Se–O"}, {"frequency_cm-1": 705, "symmetry": "Bg", "relative_intensity": null, "raman_active": true, "kinetic_energy": "O 87%", "motion": "stretches Se–O"}, {"frequency_cm-1": 715, "symmetry": "Ag", "relative_intensity": null, "raman_active": true, "kinetic_energy": "O 84%, Se 15%", "motion": "stretches Se–O"}, {"frequency_cm-1": 745, "symmetry": "Bg", "relative_intensity": null, "raman_active": true, "kinetic_energy": "O 85%", "motion": "stretches Se–O"}, {"frequency_cm-1": 769, "symmetry": "Bu (⊥ b)", "relative_intensity": 60, "raman_active": false, "kinetic_energy": "O 87%", "motion": "stretches Se–O"}, {"frequency_cm-1": 776, "symmetry": "Au (∥ b)", "relative_intensity": 7, "raman_active": false, "kinetic_energy": "O 84%, Se 15%", "motion": "stretches Se–O"}, {"frequency_cm-1": 826, "symmetry": "Ag", "relative_intensity": null, "raman_active": true, "kinetic_energy": "O 92%", "motion": "stretches Se–O"}, {"frequency_cm-1": 835, "symmetry": "Bu (⊥ b)", "relative_intensity": 13, "raman_active": false, "kinetic_energy": "O 89%", "motion": "stretches Se–O"}, {"frequency_cm-1": 847, "symmetry": "Au (∥ b)", "relative_intensity": 12, "raman_active": false, "kinetic_energy": "O 90%", "motion": "stretches Se–O"}, {"frequency_cm-1": 870, "symmetry": "Bg", "relative_intensity": null, "raman_active": true, "kinetic_energy": "O 88%", "motion": "stretches Se–O"}, {"frequency_cm-1": 892, "symmetry": "Au (∥ b)", "relative_intensity": 0, "raman_active": false, "kinetic_energy": "O 79%, V 21%", "motion": "stretches V–O"}, {"frequency_cm-1": 893, "symmetry": "Bu (⊥ b)", "relative_intensity": 100, "raman_active": false, "kinetic_energy": "O 79%, V 21%", "motion": "stretches V–O"}, {"frequency_cm-1": 897, "symmetry": "Ag", "relative_intensity": null, "raman_active": true, "kinetic_energy": "O 79%, V 21%", "motion": "stretches V–O"}, {"frequency_cm-1": 897, "symmetry": "Bg", "relative_intensity": null, "raman_active": true, "kinetic_energy": "O 79%, V 20%", "motion": "stretches V–O"}]}, "ground_state": {"method": "r²SCAN+U", "program": "dft", "energy_above_hull_meV_per_atom": 8, "magnetic_order": "ferromagnetic", "kind_of_order_is_decided_in_this_method": false}, "notes_on_the_results": {"notes": ["The second strongest line, at 569 cm⁻¹, is 91% as strong as the strongest, so a small error could make them change places.", "The Born charges, as means over directions and each element's atoms, are 4.20 for V, 3.29 for Se and −1.87 for O. A line's dipole needn't follow from the mean Born charges, since their principal values run from 1.85 to 4.20 for Se and from −3.93 to −0.64 for O.", "The remaining notes are on the crystal's structure and ground state.", "The magnetic order is undecided, since the lowest states are too close to rank with confidence.", "The gap depends on the order: in r²SCAN+U and on the same k-points, another state, with opposed spins and no net moment, has a gap that is 0.18 eV wider."]}, "run_times": {"this_property": ["r²SCAN+U finite-difference Γ-point phonons with their ground state (24 atoms, 63 k-points, spin-polarised): 11 min on 16 vCPUs (AMD EPYC).", "r²SCAN+U single point with Berry-phase polarisation, 37 runs (24 atoms, 96 k-points, spin-polarised): 24 to 53 s each on 16 vCPUs (AMD EPYC), summing to 25 min.", "HSE06 single point (24 atoms, 20 k-points, spin-polarised): 3.8 min on 16 vCPUs (AMD EPYC).", "HSE06 DFPT permittivity and Born charges with their ground state (24 atoms, 20 k-points, further k-points of its own for the field's response, spin-polarised): 6.0 min on 32 vCPUs (AMD EPYC).", "Together these used 14 vCPU-hours."]}}